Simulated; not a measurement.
{"formula": "InGa7O12", "space_group": "P-1", "property": "a calculation that gave no result", "of": {"calculation": "a search for hops in a learned potential", "settings": {"ion": "In", "by": "interstitial"}}, "method": {"name": "a search for hops in a learned potential, for the crystal as relaxed in r²SCAN", "program": "UPET 0.3.1, and the DFT code"}, "notes": ["The remaining notes are on the crystal's structure and ground state.", "The gap in r²SCAN is typically 20 to 30% too narrow, by our tests."], "structure": {"cell": {"a": 7.648, "b": 7.747, "c": 8.508, "alpha": 72.23, "beta": 75.52, "gamma": 67.08}, "sites": [["In", "2i", 0.0227, 0.2895, 0.2882], ["Ga", "2i", 0.0923, 0.0959, 0.7071], ["Ga", "2i", 0.1645, 0.6662, 0.0469], ["Ga", "2i", 0.2274, 0.4593, 0.4589], ["Ga", "2i", 0.2801, 0.0402, 0.0355], ["Ga", "2i", 0.3498, 0.8414, 0.4509], ["Ga", "2i", 0.4175, 0.4071, 0.7948], ["Ga", "2i", 0.4774, 0.2107, 0.2099], ["O", "2i", 0.0352, 0.3173, 0.536], ["O", "2i", 0.0561, 0.2724, 0.0384], ["O", "2i", 0.1259, 0.8711, 0.1334], ["O", "2i", 0.1369, 0.8988, 0.6093], ["O", "2i", 0.2163, 0.4606, 0.6877], ["O", "2i", 0.2259, 0.4456, 0.2201], ["O", "2i", 0.3023, 0.0197, 0.8104], ["O", "2i", 0.3021, 0.0537, 0.2687], ["O", "2i", 0.3708, 0.6182, 0.8786], ["O", "2i", 0.3724, 0.6361, 0.3702], ["O", "2i", 0.4452, 0.2248, 0.4411], ["O", "2i", 0.4649, 0.1912, 0.973]], "relaxed_in": "r²SCAN", "starting_structure": "an ordered model of a disordered alloy, made by putting other elements into a structure from the Materials Project or the Crystallography Open Database and relaxing it with the learned potential PET-OMat"}, "ground_state": {"method": "r²SCAN", "program": "dft", "energy_above_hull_meV_per_atom": 7, "magnetic_order": "none"}, "notes_on_the_results": {"notes": ["No barrier is given for interstitial In, since the search in the learned potential failed to reach the saddle of a hop that may decide the barrier, and a second search, in PET-OMat, gave no sound path either. So DFT had no sound path to calculate. The search ran in the learned potential PET-MAD, in a supercell of 80 atoms that repeats every 8.5 Å, with the crystal's lattice held. The interstitial and its saddles were then relaxed again in a cell of 320 atoms (15.5 Å), whose energies are given. The potential has no notion of charge. The interstitial can rest in several forms. Form A is at (0.28, 0.96, 0.09), with 4 O at 1.98 to 2.30 Å, 2 more O at 2.36 to 2.63 Å and 4 Ga at 2.72 to 3.15 Å (2 atoms of Ga have moved up to 2.0 Å). Form B, which is 0.01 eV lower, is at (0.45, 0.58, 0.19), with 4 O at 2.01 to 2.20 Å, 3 more O at 2.52 to 2.72 Å and 4 Ga at 2.76 to 2.97 Å (1 atom of Ga has moved 1.8 Å). Form C, which is 0.31 eV higher, is at (0.08, 0.90, 0.33), with 5 O at 2.01 to 2.28 Å, 1 more O at 2.39 Å and 3 Ga at 2.68 to 3.00 Å (1 atom of Ga has moved 1.7 Å). Form D, which is 0.36 eV higher, is at (0.30, 0.67, 0.07), with 4 O at 2.00 to 2.26 Å, 2 more O at 2.50 Å and 4 Ga at 2.72 to 2.97 Å (1 atom of Ga has moved 1.9 Å). Form E, which is 0.50 eV higher, is at (0.18, 0.84, 0.41), with 6 O at 2.01 to 2.33 Å and 3 Ga at 2.67 to 3.01 Å (1 atom of Ga has moved 1.7 Å). Form F, which is 0.09 eV lower, is at (0.48, 0.31, 0.14), with 3 O at 1.99 to 2.07 Å, 3 more O at 2.39 to 2.51 Å and 4 Ga at 2.68 to 3.13 Å (1 atom of Ga has moved 1.9 Å). Form G, which is 0.74 eV higher, is at (0.27, 0.28, 0.83), with 4 O at 1.95 to 2.09 Å and 4 Ga at 2.77 to 3.20 Å (1 atom of Ga has moved 1.3 Å). Energies are counted from the interstitial's lowest form. The interstitial's lowest hops are one from form B to form C, in which 2 atoms move, but not in step, by 4.44 and 2.77 Å, with its saddle at 0.89 eV (2.88 in the smaller cell); one from form B to form E, of 4.60 Å, at 1.00 eV (1.34 in the smaller cell); one from form C to form D, in which 2 atoms move together, by 4.01 and 3.16 Å, at 1.30 eV (3.50 in the smaller cell); one from form D to form E, in which 2 atoms move together, by 4.01 and 2.76 Å, at 1.39 eV (3.50 in the smaller cell); one from form B to form C, of 3.25 Å, at 1.65 eV. Of 80 candidate hops, 14 were followed to a saddle. As the potential relaxes them, without DFT, the hops that it followed to a saddle cross the crystal along b at 1.65 eV, which fails a check and may be far off. That figure doesn't count as a value. Halfway along, and roughly relaxed by the potential in the smaller cell, 7 hops whose saddles weren't reached lie at 0.62 eV, 0.90 eV, 0.91 eV, 0.92 eV, 0.92 eV, 0.98 eV and 1.17 eV. The search broke down there, so that is no result. 6 of their bands had their highest images at 28.01 eV, 4.00 eV, 38.74 eV, 3.50 eV, 39.07 eV and 4.30 eV when given up, which is no result either. The search was then repeated with PET-OMat as the potential. As the potential relaxes them, without DFT, the hops that it followed to a saddle cross the crystal along [0 1 −1] at 0.86 eV, which fails a check and may be far off. That figure doesn't count as a value. Halfway along, and roughly relaxed by the potential in the smaller cell, 4 hops whose saddles weren't reached lie at 0.13 eV (though its saddle is probably over 0.39), 0.18 eV (though its saddle is probably over 0.33), 0.43 eV and 0.46 eV. The search broke down there, so that is no result. Their bands had their highest images at 30.88 eV, 3.01 eV, 2.68 eV and 27.15 eV when given up, which is no result either. Every barrier, place, length and energy here, but the perfect crystal's, comes from structures that the learned potential relaxed and DFT didn't. Fixed settings of the search for hops, unless a run says otherwise: BFGS relaxes the defect's forms to 0.015 eV/Å or for 150 steps, whichever comes first. Each hop is first relaxed halfway along, in up to 5 of the roomiest ways past the atoms in between. Only hops that may bear on a barrier, and a few more, get a band, by one of those ways. Another way gets one only if its middle lies below that band's top, so a lower way can be missed. A band starts with 5 to 9 images between its ends, and has springs of 1 eV/Å² and the improved tangent. FIRE moves it to 0.3 eV/Å or for 25 steps, and then, with its top image climbing and looser limits for the others, to 0.04 eV/Å or for 80 steps. A band that passes a resting place is split there. A top image that hasn't settled is then moved on its own, by BFGS. A hop is given up if its ends relax to other places, if over 0.12 eV/Å is left on its top image, or if an atom jumps over 2.2 Å between images. In a larger cell BFGS relaxes each form and saddle to 0.01 eV/Å or for 110 steps, with a saddle kept from moving along its band. Any band still running 120 minutes into the search is stopped, and so is any relaxation at 180 minutes. Within one search, any second potential only recalculates the energies, with no atom moved, and its figures aren't given here."]}, "run_times": {"this_calculation": ["The learned potential PET-MAD, relaxations and nudged elastic bands for an interstitial's hops, then single points of the smaller cell in PET-OMat (81 atoms, at least 14 paths, minima and saddles relaxed again with 321 atoms): 2.2 h on 16 vCPUs (Intel Xeon).", "The learned potential PET-OMat, relaxations and nudged elastic bands for an interstitial's hops, then single points of the smaller cell in PET-MAD (81 atoms, at least 16 paths, minima and saddles relaxed again with 321 atoms): 2.2 h on 16 vCPUs (AMD EPYC).", "Together these used 70 vCPU-hours."]}}